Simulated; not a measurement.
{"formula": "BaCaEuSb2", "space_group": "Cmc2_1", "property": "magnetic ordering temperature, exchange couplings and magnons", "method": {"name": "r²SCAN+U (U = 5.4 eV on Eu) linear response, with a classical Monte Carlo", "program": "The DFT code and UppASD 6.0.2"}, "notes": ["These values belong to the calculated collinear order, which may well not be the real one, and another order would have others.", "The spins are turned slightly, with all the electrons free to relax, and the energy is mapped on E = −Σ J e·e over pairs of unit vectors, so a positive J favours parallel spins.", "The model leaves out anisotropy, which can hold a collinear order against a small gain.", "The Curie–Weiss temperature is much rougher than an ordering temperature, and can have the wrong sign where couplings compete.", "A coupling's neighbours are the number of such pairs that an atom of its first site has, on average.", "The values leave out spin–orbit coupling.", "The remaining notes are on the crystal's structure and ground state.", "r²SCAN can make the volume of a compound of divalent Eu 5% too small."], "caution": "Some of these results are doubtful; see the notes after them.", "values": {"curie_temperature_K": null, "mean_field_temperature_K": null, "curie_weiss_temperature_K": 8.2, "model_keeps_the_order": false, "magnon_bandwidth_meV": null, "mean_spins_with_what_they_induce_μB": {"Eu": 7.0}, "chief_couplings": [{"pair": "Eu–Eu", "distance_Å": 3.83, "neighbours": 2, "J_meV": 3.19}, {"pair": "Eu–Eu", "distance_Å": 5.08, "neighbours": 2, "J_meV": 0.02}, {"pair": "Eu–Eu", "distance_Å": 6.36, "neighbours": 4, "J_meV": -1.06}, {"pair": "Eu–Eu", "distance_Å": 9.97, "neighbours": 4, "J_meV": -0.03}]}, "structure": {"cell": {"a": 5.081, "b": 19.473, "c": 7.461}, "sites": [["Ba", "4a", 0, 0.196, 0], ["Ca", "4a", 0, 0.4017, 0.096], ["Eu", "4a", 0, 0.0217, 0.2835], ["Sb", "4a", 0, 0.1732, 0.5008], ["Sb", "4a", 0, 0.4391, 0.5089]], "relaxed_in": "r²SCAN+rVV10", "starting_structure": "a calculated one from the Open Quantum Materials Database"}, "ground_state": {"method": "r²SCAN+rVV10", "program": "dft", "energy_above_hull_meV_per_atom": 15, "magnetic_order": "ferromagnetic", "kind_of_order_is_decided_in_this_method": false}, "notes_on_the_results": {"notes": ["Europium's couplings are weak, so they can be sensitive to the PAW data, to the U, and to the orbitals on which that acts, which here are orthogonalised pseudo-atomic ones.", "In this calculation it is an insulator, with a gap of 0.25 eV. That is judged on a k-mesh, between whose points so narrow a gap may close.", "All of one atom's couplings add up to: Eu +2.12 meV. The model fades them out between 7 and 14 Å, and each sum is of the faded ones, though the chief couplings are given whole.", "Cooled in UppASD, the model ends in a spiral or canted state, 4.2 meV per spin below this order. That gain is 79.8% of the cooled state's energy. In that state the Eu–Eu pairs at 5.08 Å that are parallel in this order have a mean cosine of −1.00, and the Eu–Eu pairs at 6.36 Å that are parallel in this order have a mean cosine of −1.00.", "In a classical Monte Carlo (UppASD) the cooled state orders at 19 K, against 41 K in mean field. Since that state isn't the collinear order that was calculated, neither of its temperatures is given as a value. Couplings from small turns may not hold so far from the calculated order, so they suggest only that turning some spins would lower it. In one direction its order has next to no stiffness, since its layers or chains are hardly coupled or since couplings cancel, and a lone layer or chain of such spins never quite orders. So the Monte Carlo's figure is only an estimate: the temperature at which the order spreads across the finite sample that was simulated, or across one of its layers. Whether and where the real crystal orders would depend on its anisotropy and on quantum fluctuations, which are left out.", "The response is on a k-mesh of 100 points, with a smearing of 0.05 eV.", "The remaining notes are on the crystal's structure and ground state.", "The magnetic order is undecided, since the lowest states are too close to rank with confidence.", "r²SCAN puts europium's filled 4f states too high, which often closes a gap, and then makes its magnetic order unreliable. In that functional the crystal's electrons nearly fill whole bands, so the real one may well be a semiconductor.", "r²SCAN+rVV10 can choose the wrong magnetic order in a metal."]}, "run_times": {"this_property": ["r²SCAN+U single point (10 atoms, 48 k-points, spin-polarised, light settings): 38 s on 4 vCPUs (Intel Xeon).", "r²SCAN+U single point with exchange couplings (10 atoms, 100 k-points, spin-polarised): 9.2 min on 16 vCPUs (Intel Xeon).", "UppASD, classical Heisenberg Monte Carlo temperature scan with the model's ground state (2 spins and 62 couplings per cell, supercells of some thousands of spins): 3.9 min on 2 vCPUs (AMD EPYC).", "Together these used 2.6 vCPU-hours."]}}